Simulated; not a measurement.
{"formula": "SrCaHgPb", "space_group": "F-43m", "property": "spin–orbit splittings at the band edges", "method": {"name": "r²SCAN with spin–orbit coupling", "program": "dft", "known_error": "In our tests on 11 semiconductors with no atom heavier than tellurium, r²SCAN's split-off energies were typically 5% under the measured ones (in Carrier and Wei, arXiv:cond-mat/0403409), while its gaps are usually too narrow, and its spin splittings have had only one test against measurement (Sakano et al., arXiv:1205.3005)."}, "notes": ["The bands, and so the gap, were made self-consistent with spin–orbit coupling, with no atom moved.", "The remaining notes are on the crystal's structure and ground state.", "Without spin–orbit coupling, the gap in r²SCAN of a compound of Pb, Bi or Po can be far wider than the real one, as it is in PbTe and Bi₂Te₃.", "With spin–orbit coupling a gap in r²SCAN is usually too narrow, so it needn't be nearer the real one than the gap without."], "structure": {"cell": {"a": 7.907}, "sites": [["Sr", "4a", 0, 0, 0], ["Ca", "4b", 0.5, 0.5, 0.5], ["Hg", "4c", 0.25, 0.25, 0.25], ["Pb", "4d", 0.75, 0.75, 0.75]], "relaxed_in": "r²SCAN", "starting_structure": "a calculated one from the Alexandria database"}, "values": {"r²SCAN_gap_without_the_coupling_eV": 0.3, "r²SCAN_gap_with_the_coupling_eV": 0.0}, "ground_state": {"method": "r²SCAN", "program": "dft", "energy_above_hull_meV_per_atom": 8, "magnetic_order": "none"}, "notes_on_the_results": {"notes": ["With the coupling any gap is under 0.05 eV in this functional, so there are no band edges to tell of."]}, "run_times": {"this_property": ["r²SCAN+SOC single point with band energies (4 atoms, 5×5×5 k-mesh, with a search for the band edges over many further k-points): 33 s on 16 vCPUs (Intel Xeon)."]}}